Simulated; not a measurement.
{"formula": "Gd2Si4CN6", "space_group": "P2_1/c", "property": "Mössbauer parameters", "of": {"nucleus": "155Gd"}, "method": {"name": "r²SCAN", "program": "dft", "known_error": "In our tests its isomer shifts missed 17 measured ones by 0.02 mm/s on average, of a range of 0.7."}, "notes": ["The parameters are for atoms at rest. Velocities are for the γ ray of 86.5 keV. The coupling is eQVzz, for the ground level's tabulated quadrupole moment Q of +1270 mb (Stone, IAEA, INDC(NDS)-0833, 2021). A site's number counts its element's sites in the structure's order.", "The isomer shift is against a source in SmPd₃, from the density at the nucleus by a straight line that is fitted to the measured shifts of 17 sites. Thirteen of those sites are in closely related silicides, and none is in an oxide. In our tests on three metals, Vzz was 0.4 to 1.6 times the measured one.", "Spin–orbit coupling is left out, which can move the gradients at and beside Gd. In our tests it moved some heavy elements' by next to nothing, and Bi's in Bi₂Se₃ by over half.", "The gradients are those of the magnetic state, whose order, uneven filling of the orbitals or slight distortion can give a site a gradient or an asymmetry that the structure's symmetry forbids.", "Where the asymmetry is near 1, the signs and Vzz's axis say little.", "The remaining notes are on the crystal's structure and ground state.", "The gap in r²SCAN is typically 20 to 30% too narrow, by our tests.", "r²SCAN can choose the wrong magnetic order, or give one to a crystal that really has none."], "caution": "The crystal's structure or ground state is in some doubt; see the notes after the results.", "structure": {"cell": {"a": 5.953, "b": 9.961, "c": 11.951, "beta": 119.62}, "sites": [["Gd", "4e", 0.1612, 0.0882, 0.4212], ["Gd", "4e", 0.1665, 0.0615, 0.9032], ["Si", "4e", 0.1749, 0.2298, 0.6604], ["Si", "4e", 0.3038, 0.7096, 0.8243], ["Si", "4e", 0.3367, 0.7091, 0.5785], ["Si", "4e", 0.4908, 0.5196, 0.2471], ["C", "4e", 0.4767, 0.7076, 0.2441], ["N", "4e", 0.0019, 0.2064, 0.0043], ["N", "4e", 0.0134, 0.2355, 0.2449], ["N", "4e", 0.1971, 0.0565, 0.6395], ["N", "4e", 0.2742, 0.5387, 0.7862], ["N", "4e", 0.439, 0.542, 0.6036], ["N", "4e", 0.4649, 0.7257, 0.989]], "relaxed_in": "r²SCAN", "starting_structure": "a calculated one from the Materials Project"}, "values": {"sites": {"Gd1": {"isomer_shift_mm_per_s": 0.44, "quadrupole_coupling_mm_per_s": 13.34, "Vzz_1e21_V_per_m2": 30.3, "asymmetry": 0.29, "Vzz_axis": "at 43° to its shortest bond (to N)"}, "Gd2": {"isomer_shift_mm_per_s": 0.51, "quadrupole_coupling_mm_per_s": 12.14, "Vzz_1e21_V_per_m2": 27.6, "asymmetry": 0.99}}, "mean_isomer_shift_mm_per_s": 0.48}, "ground_state": {"method": "r²SCAN", "program": "dft", "energy_above_hull_meV_per_atom": 0, "magnetic_order": "antiferromagnetic", "kind_of_order_is_decided_in_this_method": false}, "notes_on_the_results": {"notes": ["At Gd2 the asymmetry is so near 1 that the quadrupole coupling and Vzz have no sign.", "No hyperfine field is given, since in our tests at Eu and Gd its contact part was 3 to 8 times the whole measured field.", "The remaining notes are on the crystal's structure and ground state.", "The magnetic order is undecided, since the lowest states are too close to rank with confidence."]}, "run_times": {"this_property": ["r²SCAN single point with electric field gradients (52 atoms, 60 k-points, spin-polarised): 2.1 min on 16 vCPUs (AMD EPYC)."]}}